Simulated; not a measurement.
{"formula": "FeAlTeO6", "space_group": "P-31c", "property": "Bader charges", "method": {"name": "r²SCAN+U (U = 2.5 eV on Fe), with Bader's analysis of the density", "program": "our DFT code", "known_error": "In our tests on over 100 crystals, our DFT code's and VASP's mean charges of an element differed by 0.01 e in the median, and by about 0.3 e at most, in perchlorates, where our DFT code's match a calculation with all the electrons."}, "notes": ["A Bader charge is not an oxidation state: in a salt it's usually smaller, and in an alloy it also counts how the atoms share the space.", "Our own script averages the atoms' charges, and gives any maximum of the density on a bond between two like atoms of a non-metal or metalloid to those atoms.", "The values leave out spin–orbit coupling.", "The remaining notes are on the crystal's structure and ground state.", "In our tests on oxides, the gap in r²SCAN with a U missed measured ones by 0.5 eV on average, and was about as often too wide as too narrow.", "r²SCAN+U can choose the wrong magnetic order, or give one to a crystal that really has none."], "values": {"mean_charges_e": {"Fe": 2.03, "Al": 2.59, "Te": 3.46, "O": -1.35}, "mean_basin_volumes_Å3": {"Fe": 8.0, "Al": 3.1, "Te": 8.3, "O": 12.1}}, "structure": {"cell": {"a": 4.926, "c": 8.771}, "sites": [["Fe", "2b", 0, 0, 0], ["Al", "2c", "1/3", "2/3", 0.25], ["Te", "2d", "2/3", "1/3", 0.25], ["O", "12i", 0.0036, 0.3493, 0.1323]], "relaxed_in": "r²SCAN+U (U = 2.5 eV on Fe)", "starting_structure": "a calculated one from the Alexandria database"}, "ground_state": {"method": "r²SCAN+U", "program": "our DFT code", "energy_above_hull_meV_per_atom": 70, "magnetic_order": "antiferromagnetic"}, "run_times": {"this_property": ["Our DFT code, r²SCAN+U single point with Bader charges (18 atoms, 320 k-points, spin-polarised): 23 s on 16 vCPUs (AMD EPYC)."]}}